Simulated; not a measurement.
{"formula": "BaMn2AsP", "space_group": "I4mm", "property": "lattice thermal conductivity", "of": {"temperature_K": 600}, "method": {"name": "the phonons' Boltzmann equation with three-phonon, four-phonon and isotope scattering but none by spins, and wave-like tunnelling between branches, on forces from r²SCAN", "program": "The DFT code, phono3py 4.13 and FourPhonon 1.3, with our own scripts for the force constants", "known_error": "In our test of r²SCAN near 300 K on 44 crystals that are bonded in three dimensions, it lay typically 13% above single crystals' measured values and 50% above polycrystals', and one in ten was off by a factor of 2. None of those was a metal or a magnet, or held hydrogen."}, "notes": ["As and P are ordered here on sites with like surroundings, over which a real sample may mix them at random. The conductivity is the ordered model's. Scattering by disorder is left out, so the disordered alloy's may be several times lower, above all where it mixes unlike masses.", "The conductivity is a mean over directions, for the perfect lattice as it is at 0 K, whether or not that survives to this temperature.", "The force constants were fitted to the forces in 138 randomly displaced supercells, with Born charges found by perturbation theory with PBEsol+U, on the crystal as relaxed in that, with a U of 3.9 eV on Mn.", "The forces are those of the antiferromagnetic state that was calculated, at 0 K. Heat that the spins carry is left out, and so is their scattering of phonons. That scattering would lower the lattice's part, above all where the spins are disordered. In our test at 300 K, MnF₂, MnO and MnTe, and NiO and Fe₂O₃ with a U, came out at 0.7 to 1.4 times their measured conductivities, but Cr₂O₃ at 3.4 times.", "The strongest bonds set the cubic forces' share, which says little of a loosely held atom.", "The carriers' medians are weighted by the heat that each mode carries, and that of the free path needn't be the product of the other two. These medians follow whichever modes still carry the heat, so more scattering can raise them.", "Branches are counted from the lowest at each wavevector.", "The phonons' mesh has 2,890 wavevectors, and a listed mode's share of the heat is that of all its equivalent wavevectors together. The modes nearest Γ also stand for the longer waves that the mesh misses, so their shares, and those of the lowest frequencies, depend on the mesh. The four-phonon rates are sampled at random, so the lifetime and share of a mode that is scattered mostly that way can be far off.", "Tunnelling between branches is in the conductivity, and is left out of the shares of the heat and of the medians.", "The heat capacity and the diffusivity too are the vibrations' alone.", "Wavevectors q are in the reciprocal axes of the conventional cell.", "The remaining notes are on the crystal's structure and ground state.", "r²SCAN can choose the wrong magnetic order, or give one to a crystal that really has none."], "caution": "The crystal's structure or ground state is in some doubt; see the notes after the results.", "values": {"conductivity_W_per_m_K": 2.0, "conductivity_by_axis_W_per_m_K": {"a": 2.4, "b": 2.4, "c": 1.3}, "isotopically_pure_conductivity_W_per_m_K": 2.0, "conductivity_in_100_nm_grains_W_per_m_K": 1.6, "conductivity_by_axis_within_one_100_nm_grain_W_per_m_K": {"a": 2.0, "b": 2.0, "c": 0.93}, "frequency_below_which_heat_is_carried_in_100_nm_grains_cm-1": {"50%": 65, "90%": 158}, "percent_of_heat_by_the_lowest_three_branches_in_100_nm_grains": 63, "lattice_thermal_diffusivity_mm2_per_s": 1.1, "isochoric_heat_capacity_MJ_per_m3_K": 1.83, "heat_carriers": {"median_free_path_nm": 9.6, "median_speed_km_per_s": 1.9, "median_lifetime_ps": 5.0, "percent_of_heat_capacity_that_carries_half_the_heat": 2.1}, "frequency_below_which_heat_is_carried_cm-1": {"50%": 57, "90%": 151}, "percent_of_heat_by_frequency_cm-1": {"0 to 20": 10, "20 to 40": 20, "40 to 60": 22, "60 to 80": 19, "80 to 100": 10, "100 to 120": 4, "120 to 140": 3, "140 to 160": 5, "160 to 180": 3, "180 to 200": 0, "over 200": 5}, "percent_of_heat_by_branch": {"1": 11, "2": 29, "3": 29, "4": 6, "5": 6, "6": 4, "7 to 15": 15}, "modes_that_carry_the_most_heat": [{"branch": 3, "at": "q = (1/17, 0, 0)", "equivalent_wavevectors": 4, "frequency_cm-1": 22, "speed_km_per_s": 4.6, "lifetime_ps": 45, "percent_of_heat": 4.6}, {"branch": 2, "at": "q = (1/17, 0, 1/5)", "equivalent_wavevectors": 8, "frequency_cm-1": 17, "speed_km_per_s": 2.5, "lifetime_ps": 73, "percent_of_heat": 3.8}, {"branch": 3, "at": "q = (0, 0, 1/5)", "equivalent_wavevectors": 2, "frequency_cm-1": 20, "speed_km_per_s": 3.9, "lifetime_ps": 57, "percent_of_heat": 2.3}, {"branch": 2, "at": "q = (1/17, 0, 0)", "equivalent_wavevectors": 4, "frequency_cm-1": 12, "speed_km_per_s": 2.5, "lifetime_ps": 56, "percent_of_heat": 1.7}, {"branch": 2, "at": "q = (1/17, 1/17, 0)", "equivalent_wavevectors": 4, "frequency_cm-1": 21, "speed_km_per_s": 3.0, "lifetime_ps": 44, "percent_of_heat": 1.7}, {"branch": 3, "at": "q = (2/17, 0, 0)", "equivalent_wavevectors": 4, "frequency_cm-1": 44, "speed_km_per_s": 4.2, "lifetime_ps": 25, "percent_of_heat": 1.6}, {"branch": 3, "at": "q = (2/17, 1/17, 0)", "equivalent_wavevectors": 8, "frequency_cm-1": 46, "speed_km_per_s": 3.9, "lifetime_ps": 13, "percent_of_heat": 1.4}, {"branch": 3, "at": "q = (1/17, 0, 1/5)", "equivalent_wavevectors": 8, "frequency_cm-1": 28, "speed_km_per_s": 4.1, "lifetime_ps": 9.3, "percent_of_heat": 1.4}], "heat_capacity_weighted_anharmonic_linewidth_percent_of_frequency": 2.6, "cubic_forces_at_classical_thermal_displacements_percent_of_harmonic": 28, "four_phonon_percent_of_heat_carrying_phonons_scattering": 21, "tunnelling_percent_of_conductivity": 5}, "structure": {"cell": {"a": 4.098, "c": 13.288}, "sites": [["Ba", "2a", 0, 0, 0], ["Mn", "4b", 0, 0.5, 0.2435], ["As", "2a", 0, 0, 0.3562], ["P", "2a", 0, 0, 0.6424]], "relaxed_in": "r²SCAN", "starting_structure": "a calculated one from the Open Quantum Materials Database"}, "ground_state": {"method": "r²SCAN", "program": "dft", "energy_above_hull_meV_per_atom": 3, "magnetic_order": "antiferromagnetic"}, "notes_on_the_results": {"notes": ["The conductivity would be 32% higher without four-phonon scattering, and 2% lower in the relaxation-time approximation.", "Our own correction for the longest sound waves, which phono3py's mesh samples poorly, gives 8% of the conductivity.", "The grains' walls are taken to scatter every phonon. The conductivity in grains includes 0.10 W/(m K) of tunnelling, which was calculated again with the walls' scattering added to the modes' widths. The values by axis within one grain include tunnelling.", "Tunnelling isn't calculated again for the mean values without four-phonon scattering and with one isotope of each element, but is held at 0.10 W/(m K).", "By the fitted force constants, the lowest optical mode at Γ is 70 cm⁻¹, moving the atoms mostly perpendicular to c, with 61% of its kinetic energy on Ba, 22% on Mn and 12% on As; and the lowest mode of the waves that double the cell, at the zone-boundary point q = (0, 0, 1), is 46 cm⁻¹, moving the atoms mostly perpendicular to c, with 43% of its kinetic energy on Mn, 32% on As and 15% on Ba. A mode can be low because its atoms are heavy, so these shares needn't show which atom is held most loosely.", "A separate calculation of its harmonic spectrum, by frozen waves, found no imaginary mode at its own wavevectors.", "The remaining notes are on the crystal's structure and ground state.", "Without a U, the gap in r²SCAN of a compound with moments on an open d shell can be several times too narrow."]}, "run_times": {"this_property": ["Drawing of randomly displaced supercells: 1 s on 4 vCPUs (AMD EPYC).", "r²SCAN single point, 110 runs (spin-polarised): from 6 s (20 atoms, 16 k-points) to 78 s (30 atoms, 36 k-points) on 16 vCPUs, summing to 37 min.", "r²SCAN single point, 32 runs (spin-polarised): from 26 s (20 atoms, 12 k-points) to 57 s (25 atoms, 2×2×2 k-mesh) on 4 vCPUs (Intel Xeon), summing to 24 min.", "PBEsol+U single point, 3 runs (5 atoms, spin-polarised): from 12 s (100 k-points) to 33 s (512 k-points) on 4 vCPUs (Intel Xeon), summing to 73 s.", "PBEsol+U relaxation (5 atoms, 147 k-points, spin-polarised, 5 steps): 28 s on 4 vCPUs (Intel Xeon).", "PBEsol+U single point with band energies, 2 runs (5 atoms, 400 k-points, spin-polarised): 29 s (bands at 11 k-points) and 69 s (bands at 185 k-points) on 4 vCPUs (Intel Xeon).", "PBEsol+U DFPT permittivity and Born charges with their ground state (5 atoms, 400 k-points, 1,600-point k-mesh for the density and further k-points of its own for the field's response, spin-polarised): 64 s on 16 vCPUs (AMD EPYC).", "phono3py and FourPhonon, phonon Boltzmann transport with three-phonon scattering and randomly sampled four-phonon processes, after a fit of force constants to given forces (5 atoms, 2,890 three-phonon q-points): 6.1 min on 16 vCPUs (AMD EPYC).", "Together these used 13 vCPU-hours."]}}